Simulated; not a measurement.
{"material": "amorphous SiO₂/largely crystalline HfO₂ with an oxide layer of Ce, at 3.6×10¹⁴ cations/cm²", "family": "thinner and thicker dipole layers between amorphous silica and largely crystalline hafnia", "design": {"dopant": "Ce", "codopant": null, "share": 50, "cations": 4}, "added_cations_1e14_per_cm2": {"Ce": 3.63}, "method": "Learned potentials made this structure. NEP89 quenched the two films, and PET-MAD relaxed them, and then, with every mass set to 25 u, melted the middle of the stack at 5000 K, held it at 3200 K for 4.5 ps, cooled it to 1400 K in 9 ps and then to 100 K, and relaxed it. r²SCAN at 500 eV (PAW, Γ point, dipole correction) then relaxed it for up to 12 steps, towards 0.12 eV/Å. Atoms tagged 0 stayed where the potentials put them, and those tagged 2 moved as one body. The undoped stacks' and crystalline oxides' values were calculated beforehand in the DFT code, with the same PAW files. A threshold shift is the vacuum step of a blank, which is the same stack with a layer of HfO₂, less this stack's. The blank's layer has as many cations as this one. What HSE06 adds to the blank is taken from a blank with eight. No cell was tested for whether bonds still join the silica to the hafnia.", "check_against_measurements": "At this dose the method failed its check. With La, Al and Y, mean shifts from the blank were 0.165 V off, where predicting no shift gives 0.166, though the three came out in the measured order. From the stack with no layer, which wasn't the check's zero, they were 0.05 V off. The measured values were interpolated or scaled from other doses, and the other elements and quantities are unchecked at this one. No measured shift was compared for Ce.", "limits": "There is no silicon channel, gate metal or fixed charge, and the layer was put at the interface by hand. The potentials have no explicit long-range electrostatics. PET-MAD's energies favour large dipoles more than r²SCAN's do, so it probably exaggerates differences between layers. The slab's free faces can set its gap. The melt's height is fixed by an assumed volume for each oxide, which the added thickness mostly repeats.", "note": "This is one small glass. Its step scatters from glass to glass by 0.6 to 1.2 V, depending on the layer, so only the mean of many is a prediction. A state's shares are as the DFT code divides it among the atoms, and another division would give other shares.", "zero_of_the_shifts": "The blank only adds HfO₂ to HfO₂, which should shift nothing, yet its vacuum step lies 0.21 ± 0.05 V from that of the stack with no layer, for an unknown cause. So the zero of these shifts is unsure by about that much, and those from the blank were mostly more negative than the measured ones.", "threshold_shift_of_all_cells_V": {"mean": -0.343, "standard_error": 0.061, "cells": 125, "mean_from_the_stack_with_no_layer": -0.133}, "r2SCAN": {"vacuum_step_hafnia_less_silica_eV": -0.677, "slab_gap_eV": 1.059, "highest_filled_state_shares": {"Si": 0.01, "O": 0.94, "Hf": 0.03, "Ce": 0.02}, "lowest_empty_state_shares": {"Si": 0.0, "O": 0.05, "Hf": 0.0, "Ce": 0.95}, "threshold_shift_V": -0.475, "largest_force_left_eV_per_angstrom": 0.263, "dopants": {"Ce": {"effective_coordination_number": 4.56, "oxygen_bond_angstrom": 2.202, "share_of_its_oxygens_on_Si": 0.5, "share_of_its_oxygens_on_Hf": 0.65}}, "Si_O_Si_bridges": 40, "oxygens_on_one_Si": 17, "O_O_bonds": 0}, "structure_from_the_learned_potentials": {"cell_angstrom": [10.5, 10.5, 28.0], "elements": "Si O O O O Si O Si O O O O O O O O Si O O O O Si Si O Si Si Si Si O O O O O O O O O Si O O O Si Si O O O Si O Si Si Si Si O O Si O O O O O O O Si Si O O Si Si O Si O O Hf O O O Hf O O Hf O Hf Hf Hf O O O Hf Hf Hf O O O O O O O O O O O Hf O Hf Hf O O O Hf Hf O Hf O Hf O O O O O Hf Hf O O O O O Hf O O O O Hf Hf O Hf O O O O O O O Hf Hf Ce O Ce O Ce Ce O O O O O O", "tags": "111110011001101000000000011101110111111111001001100110110110101100000001212111111121211212121212122122221121111111212222212221112212211122221222111111111111", "positions_angstrom": [[2.772, 9.807, 10.988], [8.533, 0.159, 13.994], [6.822, 9.464, 12.361], [2.829, 8.19, 10.833], [4.123, 0.013, 10.462], [8.188, 0.898, 6.86], [1.486, 5.811, 5.211], [2.9, 0.639, 13.969], [2.886, 8.38, 16.943], [5.612, 6.841, 7.208], [10.018, 4.666, 8.47], [8.124, 1.076, 11.384], [7.522, 6.012, 14.834], [2.063, 1.444, 7.831], [8.602, 8.88, 10.546], [3.98, 1.221, 5.882], [5.26, 0.381, 6.453], [0.76, 6.857, 7.526], [5.217, 0.581, 8.054], [10.128, 4.132, 5.964], [8.543, 2.496, 7.187], [6.962, 6.324, 8.006], [1.515, 7.2, 6.12], [6.756, 0.891, 6.048], [4.861, 9.972, 9.162], [1.734, 6.977, 11.098], [9.667, 1.572, 11.062], [1.928, 2.746, 17.948], [9.312, 0.175, 5.886], [3.627, 10.102, 15.003], [8.256, 3.112, 13.681], [0.55, 7.823, 11.803], [3.102, 7.544, 6.334], [4.292, 7.266, 13.344], [10.095, 6.801, 14.859], [3.501, 2.133, 14.02], [6.258, 9.39, 9.707], [8.614, 3.974, 12.359], [1.652, 10.37, 9.984], [10.25, 1.455, 9.513], [6.53, 5.464, 9.312], [7.472, 0.412, 12.743], [1.259, 4.335, 5.925], [4.125, 8.691, 8.469], [1.413, 6.017, 9.804], [7.865, 5.227, 7.141], [2.407, 1.551, 6.201], [8.641, 7.877, 13.109], [8.816, 6.44, 13.978], [0.943, 5.465, 8.348], [9.067, 4.085, 7.219], [7.745, 9.153, 9.163], [8.227, 8.2, 16.799], [0.387, 9.993, 7.75], [7.727, 8.267, 11.808], [2.45, 6.022, 15.288], [1.448, 0.438, 5.505], [6.163, 1.199, 13.253], [4.824, 5.51, 11.316], [7.754, 7.709, 8.439], [9.601, 3.181, 11.354], [8.077, 10.421, 8.205], [6.372, 5.534, 10.909], [3.925, 5.886, 12.626], [0.643, 8.482, 5.568], [5.111, 9.277, 6.129], [0.287, 9.986, 6.127], [4.492, 8.036, 7.012], [2.027, 2.975, 5.467], [0.948, 0.635, 8.751], [1.867, 4.512, 7.428], [0.805, 3.623, 14.087], [8.448, 9.682, 21.25], [0.003, 0.709, 16.787], [4.568, 9.676, 22.737], [5.688, 2.63, 18.604], [9.573, 1.0, 18.583], [0.451, 8.758, 17.424], [2.642, 1.108, 17.541], [9.362, 7.871, 18.445], [5.941, 8.427, 15.359], [4.315, 7.893, 18.511], [0.614, 0.921, 22.347], [1.696, 10.114, 16.455], [7.333, 0.934, 20.967], [6.224, 7.768, 18.353], [1.517, 2.872, 16.314], [5.865, 0.928, 22.361], [4.506, 4.436, 18.319], [3.205, 6.167, 21.256], [1.347, 0.679, 14.584], [1.759, 9.669, 22.775], [3.616, 6.128, 19.11], [4.568, 6.17, 22.738], [1.625, 4.402, 18.16], [1.76, 6.166, 22.775], [8.045, 1.137, 17.242], [7.013, 6.182, 22.789], [1.763, 2.667, 22.774], [1.461, 8.66, 14.847], [4.618, 4.426, 20.773], [0.616, 7.919, 22.352], [4.614, 0.924, 20.775], [0.615, 4.419, 22.351], [2.632, 4.012, 14.99], [9.236, 3.768, 16.876], [4.571, 2.678, 22.73], [4.67, 6.683, 16.619], [7.325, 3.094, 17.51], [6.682, 6.796, 16.626], [8.676, 6.076, 19.162], [4.393, 0.97, 18.634], [3.914, 3.836, 16.555], [10.154, 4.484, 18.594], [9.861, 0.933, 20.763], [3.258, 2.794, 19.068], [9.865, 7.927, 20.768], [4.618, 7.918, 20.778], [9.818, 9.682, 22.721], [5.864, 4.429, 22.363], [8.451, 6.182, 21.256], [9.201, 5.406, 12.781], [7.336, 7.93, 20.97], [7.014, 2.68, 22.783], [7.01, 9.68, 22.78], [3.576, 9.678, 19.206], [1.038, 7.086, 16.175], [6.408, 4.926, 17.575], [2.087, 0.919, 20.959], [9.819, 6.177, 22.729], [8.582, 2.769, 19.153], [8.449, 2.683, 21.252], [3.204, 9.67, 21.258], [5.481, 10.436, 17.371], [3.961, 7.976, 15.167], [8.803, 9.715, 19.15], [9.862, 4.43, 20.767], [2.091, 7.917, 20.966], [7.335, 4.436, 20.972], [2.087, 4.418, 20.961], [0.59, 2.351, 18.815], [9.821, 2.678, 22.723], [5.866, 7.926, 22.365], [3.203, 2.67, 21.253], [5.888, 3.122, 14.01], [0.036, 6.287, 17.675], [10.158, 2.39, 15.156], [2.388, 5.918, 12.14], [7.034, 10.15, 16.036], [0.133, 9.36, 13.249], [7.112, 4.285, 11.677], [6.972, 6.936, 11.398], [2.622, 10.29, 12.544], [4.163, 4.642, 13.658], [6.439, 2.438, 15.79], [0.045, 0.684, 12.081]]}, "structure_after_r2SCAN": {"cell_angstrom": [10.5, 10.5, 28.0], "elements": "Si O O O O Si O Si O O O O O O O O Si O O O O Si Si O Si Si Si Si O O O O O O O O O Si O O O Si Si O O O Si O Si Si Si Si O O Si O O O O O O O Si Si O O Si Si O Si O O Hf O O O Hf O O Hf O Hf Hf Hf O O O Hf Hf Hf O O O O O O O O O O O Hf O Hf Hf O O O Hf Hf O Hf O Hf O O O O O Hf Hf O O O O O Hf O O O O Hf Hf O Hf O O O O O O O Hf Hf Ce O Ce O Ce Ce O O O O O O", "tags": "111110011001101000000000011101110111111111001001100110110110101100000001212111111121211212121212122122221121111111212222212221112212211122221222111111111111", "positions_angstrom": [[2.752, 9.767, 10.926], [8.648, 0.261, 13.838], [6.844, 9.492, 12.395], [2.846, 8.158, 10.782], [4.087, 0.018, 10.437], [8.188, 0.898, 6.86], [1.486, 5.811, 5.211], [2.819, 0.646, 13.837], [2.92, 8.332, 16.666], [5.612, 6.841, 7.208], [10.018, 4.666, 8.47], [8.128, 1.032, 11.268], [7.454, 5.93, 14.69], [2.063, 1.444, 7.831], [8.584, 8.855, 10.571], [3.98, 1.221, 5.882], [5.26, 0.381, 6.453], [0.76, 6.857, 7.526], [5.217, 0.581, 8.054], [10.128, 4.132, 5.964], [8.543, 2.496, 7.187], [6.962, 6.324, 8.006], [1.515, 7.2, 6.12], [6.756, 0.891, 6.048], [4.861, 9.972, 9.162], [1.684, 7.012, 11.065], [9.605, 1.68, 10.934], [1.963, 2.612, 17.755], [9.312, 0.175, 5.886], [3.512, 10.076, 14.849], [8.272, 3.119, 13.506], [0.52, 7.938, 11.69], [3.102, 7.544, 6.334], [4.288, 7.269, 13.315], [10.051, 6.379, 14.884], [3.468, 2.108, 13.849], [6.254, 9.396, 9.717], [8.494, 4.024, 12.2], [1.599, 10.331, 9.974], [10.241, 1.49, 9.424], [6.522, 5.493, 9.32], [7.482, 0.468, 12.687], [1.259, 4.335, 5.925], [4.125, 8.691, 8.469], [1.415, 6.004, 9.802], [7.865, 5.227, 7.141], [2.407, 1.551, 6.201], [8.673, 7.869, 13.143], [8.81, 6.369, 13.894], [0.943, 5.465, 8.348], [9.067, 4.085, 7.219], [7.743, 9.152, 9.175], [8.45, 7.792, 16.807], [0.387, 9.993, 7.75], [7.716, 8.266, 11.855], [2.343, 5.845, 15.208], [1.448, 0.438, 5.505], [6.181, 1.311, 13.116], [4.686, 5.622, 11.208], [7.754, 7.709, 8.439], [9.377, 3.289, 11.071], [8.077, 10.421, 8.205], [6.254, 5.609, 10.898], [3.844, 5.914, 12.576], [0.643, 8.482, 5.568], [5.111, 9.277, 6.129], [0.287, 9.986, 6.127], [4.492, 8.036, 7.012], [2.027, 2.975, 5.467], [0.948, 0.635, 8.751], [1.867, 4.512, 7.428], [0.737, 3.536, 13.911], [8.483, 9.594, 21.12], [-0.106, 0.615, 16.663], [4.602, 9.587, 22.606], [5.639, 2.562, 18.436], [9.592, 0.971, 18.475], [0.568, 8.738, 17.469], [2.622, 1.028, 17.376], [9.619, 7.737, 18.476], [6.223, 8.432, 15.273], [4.28, 7.84, 18.305], [0.649, 0.833, 22.217], [1.613, 10.048, 16.304], [7.368, 0.845, 20.837], [6.227, 8.014, 18.032], [1.439, 2.786, 16.159], [5.9, 0.84, 22.23], [4.311, 4.311, 18.16], [3.24, 6.078, 21.126], [1.286, 0.692, 14.456], [1.794, 9.58, 22.644], [3.659, 6.09, 18.962], [4.603, 6.082, 22.608], [1.914, 4.28, 17.975], [1.795, 6.078, 22.645], [7.962, 1.179, 17.282], [7.048, 6.094, 22.658], [1.798, 2.579, 22.644], [0.974, 8.693, 14.801], [4.653, 4.338, 20.643], [0.651, 7.831, 22.221], [4.649, 0.835, 20.645], [0.65, 4.33, 22.22], [2.559, 3.911, 14.835], [9.293, 3.808, 16.845], [4.606, 2.59, 22.6], [4.745, 6.682, 16.427], [7.336, 3.175, 17.56], [6.761, 6.602, 16.527], [8.789, 5.938, 19.017], [4.379, 0.887, 18.5], [3.993, 3.682, 16.302], [10.31, 4.432, 18.494], [9.896, 0.845, 20.633], [3.252, 2.615, 18.971], [9.9, 7.839, 20.638], [4.653, 7.83, 20.648], [9.853, 9.594, 22.591], [5.899, 4.34, 22.232], [8.486, 6.094, 21.126], [9.123, 5.446, 12.588], [7.371, 7.842, 20.84], [7.049, 2.591, 22.652], [7.045, 9.592, 22.65], [3.564, 9.584, 19.047], [1.034, 7.006, 16.011], [6.31, 4.953, 17.629], [2.122, 0.83, 20.829], [9.854, 6.088, 22.599], [8.66, 2.743, 19.077], [8.484, 2.595, 21.122], [3.239, 9.581, 21.127], [5.379, 10.461, 17.102], [4.288, 8.142, 15.058], [8.752, 9.624, 18.917], [9.897, 4.342, 20.637], [2.126, 7.829, 20.836], [7.37, 4.347, 20.842], [2.122, 4.33, 20.831], [0.616, 2.341, 18.654], [9.856, 2.59, 22.593], [5.902, 7.838, 22.235], [3.238, 2.582, 21.122], [5.83, 3.147, 13.994], [0.371, 6.246, 17.733], [10.013, 2.414, 15.004], [2.286, 5.991, 12.177], [7.267, 9.744, 16.662], [0.054, 9.58, 13.056], [6.932, 4.338, 11.687], [6.881, 6.977, 11.452], [2.53, 10.256, 12.46], [4.104, 4.625, 13.526], [6.794, 2.829, 15.675], [0.084, 0.996, 12.009]]}, "run_times": ["melt and quench of 2 cells with the learned potential PET-MAD, 64 runs (156 atoms): 2,606 to 5,207 s each on 4 vCPUs (AMD EPYC, Intel Xeon).", "r²SCAN relaxation, 128 runs (156 atoms): 310 to 4,120 s each on 16 vCPUs (AMD EPYC, Intel Xeon).", "HSE06 single point, 4 runs (156 atoms): 414 to 1,351 s each on 16 vCPUs (AMD EPYC)."]}